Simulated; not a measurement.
{"material": "amorphous Ta₂O₅", "defect": "H in place of O", "method": "These results are calculated by density functional theory, in the hybrid HSE06 unless a key names another functional. The film is modelled by 6 periodic cells, with no surface, which were chosen from 8 for a low energy and a wide gap. First the learned potential PET-MAD-S 1.6 quenched them from the melt at about 70 K/ps, with springs to keep hot anions from pairing. r²SCAN then aged each by keeping whichever of over 100 local disturbances lowered it, and r²SCAN+rVV10 relaxed it to zero stress. Plain r²SCAN then relaxed its atoms once more. Each site is a random O atom of a cell. The film only relaxes about the defect, and isn't melted or annealed with it, so an impurity that was there during growth may be bonded otherwise. Our plane-wave PAW DFT code relaxed each charge at fixed volume and spin, first in r²SCAN (500 eV) from distorted starts and from the neighbouring charges' structures, and then in HSE06 (450 eV) from the best of those, at Γ. Spin–orbit coupling and zero-point motion are left out. Charged cells have Kumagai and Oba's correction, and vertical levels that of Gake et al., both in our own code, with the film's dielectric constants from perturbation theory in r²SCAN, at Γ in one to three of its cells. A carrier that is trapped away from the defect gets a point charge of its own, even in a neutral cell. With a distant carrier the correction is rough, and can be off by more than the error stated below.", "known_error": "In our tests, mostly on vacancies, H and main-group guests in oxides and nitrides, a site's thermodynamic level in HSE06 moved by 0.05 eV in VASP at the same structures (root mean square), by 0.2 in a cell four times as large, and by 0.2 with 60% more starts, which moved a mean of six sites by 0.1. Most hardly moved, and a few by 1 eV or more. Those starts moved HSE06's vertical levels by 0.4 eV, and formation energies in both HSE06 and r²SCAN by 0.2, apart from two sites in Si₃N₄. Where we compared them, HSE06's gaps of such cells lay from about 1.5 eV under measured ones (SiO₂ and AlN) to about 1 over (Nb₂O₅), so whether a level near an edge is in a real film's gap isn't settled.", "check_against_measurements": "In HSE06, eleven vertical levels in amorphous oxides were 0.9 eV from measured absorption, photoemission and detrapping energies (root mean square), which misses our bar of 0.6, though an absorption also has the attraction that these leave out. The error in a change was 1.2 eV, against 2.1 for predicting none. HSE06's thermodynamic levels in two silicate glasses failed against redox potentials in melts: under 80% of pairs were in order, and changes were worse than predicting none. A melt compensates each charge and these cells don't, and the errors follow the defect's charge, by about 1 eV for each unit.", "definitions": "A level is the Fermi level at which two relaxed charges are equal in energy, whatever barrier lies between them. A vertical level keeps the atoms of its first charge, and has no attraction between electron and hole. Each method's edges are its own highest filled and lowest empty levels of the same cell with nothing added. They can be tail states, and they and the film's own traps can lie on the miscoordinated atoms that a fast quench leaves. U is the level at which a charge gains an electron less that at which it loses one. It is given only at sites where every carrier is on or beside the defect, so its mean needn't be the difference of the mean levels. A carrier counts as spread if under about half of it lies in a sphere of 15 atoms' volume. So small a cell can't hold a shallow, hydrogen-like state. A state with no unpaired electron is spin-restricted. Each method has its own state of each charge, which is the lowest that it found, except that one with a spread carrier has to be 0.7 eV lower to count, and one with a carrier trapped elsewhere 0.5 eV. Charges that weren't tried can be lower, as the film itself can trap further carriers. A bond is any contact within 0.45 Å of the covalent radii's sum that no third atom bridges at over 80°. But two cations, or two anions, that have two N or O neighbours in common count as bonded only if they share a filled orbital near the gap. Formation energies have the Fermi level at the method's own valence edge, and exchange atoms with H₂ molecules and O₂ molecules. They leave out what the glass itself gained, where undoing the defect shows a gain. An atom's spin or share is that in its Voronoi cell. Where a state lists contacts between the film's cations, two that have an N or O neighbour in common appear only if they share a filled orbital near the gap. A real bond can be missing from that list.", "charges_tried": ["+1", "0", "−1"], "site": "2 of 6", "place_angstrom": [3.26, 9.29, 9.56], "bonds_of_the_O_that_was_there_in_r2scan": "Ta at 1.90, Ta at 1.93 Å", "the_host_cells_atoms_by_number_of_bonds_in_r2scan": {"O": {"2": 39, "3": 36}, "Ta": {"5": 3, "6": 19, "7": 7, "8": 1}}, "structure_before_relaxing_made_from_the_r2scan_host": {"lattice_angstrom": [[10.972, 0.326, 0.178], [0.326, 10.692, 0.306], [0.178, 0.302, 11.403]], "positions_angstrom": {"O1": [9.12, 1.11, 5.41], "O2": [6.64, 9.66, 9.04], "O3": [6.94, 6.23, 7.43], "O4": [2.41, 11.3, 6.2], "O5": [-0.69, 6.85, 5.86], "O6": [0.71, 10.57, 8.87], "O7": [4.7, 2.61, 10.35], "O8": [5.0, 7.22, 8.99], "O9": [5.05, 10.96, 4.93], "O10": [4.13, 5.21, 5.41], "O11": [1.78, 2.2, 9.85], "O12": [7.24, 2.14, 0.61], "O13": [6.12, 8.64, 3.87], "O14": [2.3, 6.56, 7.61], "O15": [3.1, 6.68, 10.69], "O16": [1.21, -0.17, 0.06], "O17": [9.2, 5.9, 4.28], "O18": [11.85, 8.94, 10.78], "O19": [10.72, 2.73, 11.84], "O20": [6.11, 3.66, 3.48], "O21": [3.36, 7.73, 4.37], "O22": [10.75, 1.38, 3.61], "O23": [0.74, 7.41, 3.54], "O24": [1.09, 4.45, 0.43], "O25": [10.9, 8.22, 8.24], "O26": [6.83, 5.93, 4.72], "O27": [7.34, 10.65, 6.46], "O28": [9.76, 2.86, 9.66], "O29": [2.49, 4.42, 9.53], "O30": [5.36, 8.13, 11.57], "O31": [5.08, 6.54, 2.51], "O32": [4.83, 9.87, 7.11], "O33": [9.37, 0.71, 1.64], "O34": [8.5, 4.32, 6.14], "O35": [7.92, 8.31, 6.05], "O36": [9.06, 9.84, 4.25], "O37": [0.17, 4.16, 8.31], "O38": [1.68, 2.04, 1.8], "O39": [10.62, 2.53, 6.91], "O40": [9.73, 5.13, 11.0], "O41": [7.64, 4.14, 8.94], "O42": [5.32, 7.67, 6.09], "O43": [-1.21, 10.54, 10.7], "O44": [2.3, 7.06, 1.43], "O45": [9.37, 5.84, 7.84], "O46": [1.03, 5.11, 5.94], "O47": [9.27, 8.24, 10.52], "O48": [0.05, 4.51, 2.79], "O49": [8.17, 2.11, 7.61], "O50": [3.13, 0.96, 8.37], "O51": [4.05, 9.06, 2.14], "O52": [7.53, 6.54, 10.31], "O53": [1.52, 9.93, 2.88], "O54": [2.13, 5.14, 3.78], "O55": [3.35, 3.11, 3.4], "O56": [2.87, 3.1, 7.06], "O57": [10.34, 6.9, 1.13], "O58": [4.72, 1.64, 1.7], "O59": [1.23, 2.74, 4.7], "O60": [5.44, 5.37, 10.97], "O61": [6.61, 10.23, 1.36], "O62": [3.38, 4.55, 1.39], "O63": [5.05, 10.72, 10.9], "O64": [4.38, 2.5, 5.35], "O65": [4.72, 4.62, 8.47], "O66": [7.19, 1.25, 9.94], "O67": [7.52, 7.62, 1.45], "O68": [7.94, 5.13, 1.75], "O69": [11.21, 10.17, 6.13], "O70": [0.66, 6.06, 9.71], "O71": [6.82, 1.14, 3.43], "O72": [8.72, 3.01, 3.49], "O73": [9.09, 10.19, 8.16], "O74": [5.35, 1.66, 7.69], "Ta75": [2.46, 8.34, 2.86], "Ta76": [4.45, 6.31, 12.17], "Ta77": [7.82, 4.61, 3.48], "Ta78": [5.12, 9.08, 9.89], "Ta79": [0.24, 5.82, 4.24], "Ta80": [0.33, 6.09, 7.58], "Ta81": [2.77, 3.79, 5.21], "Ta82": [5.98, 8.61, 1.94], "Ta83": [0.95, 6.64, -0.04], "Ta84": [8.39, 6.34, 6.15], "Ta85": [1.78, 3.88, 2.24], "Ta86": [0.42, 0.71, 1.55], "Ta87": [5.6, 1.16, 0.05], "Ta88": [11.29, 4.23, 10.46], "Ta89": [8.83, 1.56, -0.27], "Ta90": [9.37, 9.85, 6.15], "Ta91": [8.78, 6.74, 11.74], "Ta92": [8.68, 1.03, 3.46], "Ta93": [0.26, 1.14, 5.36], "Ta94": [10.26, 9.46, 9.58], "Ta95": [5.11, 2.06, 3.51], "Ta96": [3.45, 2.87, 8.94], "Ta97": [7.32, 11.47, 8.37], "Ta98": [3.45, 6.04, 8.92], "Ta99": [6.5, 5.53, 9.11], "Ta100": [6.09, 9.38, 5.7], "Ta101": [3.84, 0.93, 6.44], "Ta102": [4.97, 6.63, 4.59], "Ta103": [2.15, 10.82, 9.91], "Ta104": [9.28, 3.69, 7.79], "H105": [3.26, 9.29, 9.56]}}, "gap_in_hse06_ev": 4.84, "gap_in_r2scan_ev": 3.73, "levels": [{"charges": "+1/0", "above_valence_edge_in_hse06_ev": 4.33, "below_conduction_edge_in_hse06_ev": 0.51, "above_valence_edge_in_r2scan_ev": 3.97, "notes_on_hse06": ["Here a carrier lies mainly on the film's atoms beyond the defect's first neighbours at charge 0, in a trap that the film has anyway or that the defect made."]}, {"charges": "0/−1", "above_valence_edge_in_hse06_ev": 4.07, "below_conduction_edge_in_hse06_ev": 0.78, "above_valence_edge_in_r2scan_ev": 3.34, "notes_on_hse06": ["Here a carrier lies mainly on the film's atoms beyond the defect's first neighbours at charge 0 and −1, in a trap that the film has anyway or that the defect made."]}, {"charges": "+1/−1", "above_valence_edge_in_hse06_ev": 4.2, "below_conduction_edge_in_hse06_ev": 0.65, "above_valence_edge_in_r2scan_ev": 3.65, "notes_on_hse06": ["Here a carrier lies mainly on the film's atoms beyond the defect's first neighbours at charge −1, in a trap that the film has anyway or that the defect made."]}], "states_in_hse06": [{"charge": "+1", "unpaired_electrons": 0, "lowest_of_the_charges_tried_at_fermi_levels": "below 4.20 eV", "formation_energy_in_hse06_ev": 0.49, "formation_energy_in_r2scan_ev": 1.49, "correction_included_in_hse06_ev": -0.01, "bonds_of_the_added_H": "Ta at 1.88, Ta at 2.18 Å", "unpaired_electrons_tried_in_either_method": [0], "starts": {"HSE06": 2, "r²SCAN": 8}, "largest_force_ev_per_angstrom": 0.017, "relaxed_positions_of_atoms_that_moved_over_0.15_angstrom": {"O2": [6.36, 9.82, 9.27], "O6": [0.86, 10.43, 8.79], "O7": [4.71, 2.25, 10.33], "O8": [4.86, 7.06, 8.96], "O11": [1.85, 1.95, 9.85], "O12": [7.35, 2.25, 0.68], "O13": [6.19, 8.77, 3.77], "O14": [2.35, 6.36, 7.5], "O16": [1.0, -0.19, 0.1], "O18": [12.07, 8.97, 10.72], "O29": [2.48, 4.16, 9.65], "O40": [9.86, 5.28, 10.9], "O47": [9.43, 8.25, 10.45], "O50": [3.13, 0.75, 8.31], "O58": [4.77, 1.79, 1.73], "O60": [5.56, 5.2, 11.06], "O61": [6.29, 10.24, 1.05], "O63": [3.94, 10.11, 10.83], "O65": [4.65, 4.52, 8.61], "O67": [7.54, 7.77, 1.32], "O70": [1.04, 6.07, 9.62], "Ta76": [4.59, 6.24, 12.15], "Ta78": [4.9, 8.88, 9.8], "Ta87": [5.77, 1.34, 0.2], "Ta91": [8.79, 6.88, 11.64], "Ta94": [10.4, 9.51, 9.45], "Ta96": [3.47, 2.65, 8.92], "Ta98": [3.24, 5.85, 9.01], "Ta103": [2.24, 10.65, 10.04], "H105": [3.19, 8.99, 9.0]}}, {"charge": "0", "unpaired_electrons": 1, "carriers": "some trapped elsewhere in the film", "formation_energy_in_hse06_ev": 4.82, "formation_energy_in_r2scan_ev": 5.46, "bonds_of_the_added_H": "Ta at 1.93, Ta at 2.07 Å", "atoms_with_most_spin": [{"atom": "Ta82", "spin": 0.39, "from_the_added_atom_angstrom": 5.3, "bonds": "O at 1.85, O at 1.97, O at 1.99, O at 2.04, O at 2.16, O at 2.19 Å"}, {"atom": "Ta76", "spin": 0.24, "from_the_added_atom_angstrom": 4.4, "bonds": "O at 1.83, O at 1.87, O at 2.07, O at 2.08, O at 2.09, O at 2.25 Å"}], "other_minima": [{"uncorrected_energy_over_this_in_hse06_ev": 0.56, "unpaired_electrons": 1, "carriers": "on or beside the defect"}], "unpaired_electrons_tried_in_either_method": [1], "starts": {"HSE06": 2, "r²SCAN": 11}, "largest_force_ev_per_angstrom": 0.016, "relaxed_positions_of_atoms_that_moved_over_0.15_angstrom": {"O2": [6.4, 9.87, 9.18], "O6": [0.79, 10.51, 8.72], "O7": [4.69, 2.2, 10.33], "O8": [4.78, 7.12, 8.91], "O11": [1.78, 1.99, 9.83], "O12": [7.39, 2.13, 0.71], "O13": [6.12, 8.82, 3.73], "O14": [2.36, 6.29, 7.53], "O15": [3.04, 6.84, 10.85], "O16": [1.01, -0.17, 0.1], "O18": [12.15, 9.12, 10.56], "O21": [3.43, 7.61, 4.21], "O23": [0.77, 7.47, 3.79], "O29": [2.49, 4.18, 9.75], "O30": [5.54, 8.17, 11.2], "O31": [5.46, 6.43, 2.59], "O38": [1.72, 2.18, 1.71], "O40": [9.88, 5.17, 10.89], "O44": [1.56, 7.49, 1.38], "O46": [0.93, 4.98, 5.96], "O47": [9.98, 7.98, 10.58], "O50": [3.12, 0.8, 8.32], "O51": [3.95, 8.25, 1.77], "O52": [7.62, 6.62, 10.21], "O53": [1.91, 10.11, 2.9], "O57": [10.27, 6.74, 1.31], "O58": [4.78, 1.84, 1.72], "O61": [6.16, 10.22, 1.05], "O62": [3.24, 5.13, 1.64], "O63": [3.93, 10.13, 10.77], "O65": [4.62, 4.57, 8.72], "O67": [7.64, 7.74, 1.27], "O70": [1.04, 6.08, 9.56], "Ta75": [2.31, 8.32, 2.86], "Ta76": [4.6, 6.6, 12.18], "Ta78": [4.88, 8.97, 9.62], "Ta82": [5.99, 8.4, 1.79], "Ta83": [0.68, 6.77, -0.12], "Ta85": [1.84, 4.03, 2.22], "Ta87": [5.76, 1.27, 0.19], "Ta88": [11.41, 4.13, 10.52], "Ta89": [8.9, 1.43, -0.29], "Ta94": [10.48, 9.52, 9.4], "Ta96": [3.46, 2.7, 8.94], "Ta98": [3.19, 5.92, 9.12], "Ta103": [2.22, 10.63, 10.02], "H105": [3.09, 9.11, 8.92]}}, {"charge": "−1", "unpaired_electrons": 0, "carriers": "some trapped elsewhere in the film", "lowest_of_the_charges_tried_at_fermi_levels": "above 4.20 eV", "formation_energy_in_hse06_ev": 8.89, "formation_energy_in_r2scan_ev": 8.8, "correction_included_in_hse06_ev": 0.18, "bonds_of_the_added_H": "Ta at 1.93, Ta at 2.06 Å", "shortest_new_or_shortened_unbridged_contacts_between_the_films_cations": ["Ta76–Ta82 at 2.65 Å"], "trapped_pairs": [{"what": "a pair of electrons", "mainly_on": [{"atom": "Ta82", "share": 0.32, "from_the_added_atom_angstrom": 5.3, "bonds": "O at 1.86, O at 2.03, O at 2.06, O at 2.07, O at 2.13, O at 2.17, Ta at 2.65 Å"}, {"atom": "Ta76", "share": 0.26, "from_the_added_atom_angstrom": 4.4, "bonds": "O at 1.85, O at 1.93, O at 2.08, O at 2.12, O at 2.12, O at 2.23, Ta at 2.65 Å"}]}], "other_minima": [{"uncorrected_energy_over_this_in_hse06_ev": 0.62, "unpaired_electrons": 0, "carriers": "on or beside the defect"}, {"uncorrected_energy_over_this_in_hse06_ev": 1.04, "unpaired_electrons": 2}], "unpaired_electrons_tried_in_either_method": [0, 2], "starts": {"HSE06": 3, "r²SCAN": 13}, "largest_force_ev_per_angstrom": 0.035, "relaxed_positions_of_atoms_that_moved_over_0.15_angstrom": {"O2": [6.41, 9.88, 9.15], "O5": [-0.74, 6.71, 5.89], "O6": [0.77, 10.53, 8.71], "O7": [4.67, 2.18, 10.33], "O8": [4.78, 7.12, 8.89], "O11": [1.78, 2.0, 9.82], "O12": [7.41, 2.08, 0.73], "O13": [6.09, 8.77, 3.76], "O14": [2.36, 6.3, 7.53], "O15": [3.04, 6.86, 10.83], "O16": [1.02, -0.16, 0.09], "O18": [12.16, 9.13, 10.53], "O21": [3.41, 7.62, 4.24], "O23": [0.76, 7.46, 3.77], "O29": [2.5, 4.18, 9.75], "O30": [5.53, 8.23, 11.15], "O31": [5.47, 6.41, 2.65], "O38": [1.74, 2.2, 1.68], "O40": [9.87, 5.14, 10.87], "O43": [-1.19, 10.38, 10.67], "O44": [1.51, 7.59, 1.35], "O46": [0.93, 4.97, 5.97], "O47": [10.01, 7.98, 10.58], "O50": [3.11, 0.81, 8.31], "O51": [3.92, 8.25, 1.78], "O52": [7.66, 6.65, 10.17], "O53": [1.92, 10.13, 2.91], "O54": [2.08, 5.16, 3.93], "O57": [10.28, 6.7, 1.29], "O58": [4.79, 1.83, 1.72], "O60": [5.55, 5.47, 11.07], "O61": [6.13, 10.2, 1.02], "O62": [3.22, 5.21, 1.67], "O63": [3.91, 10.14, 10.74], "O65": [4.62, 4.57, 8.73], "O67": [7.68, 7.72, 1.25], "O70": [1.04, 6.08, 9.55], "Ta76": [4.67, 6.65, 12.18], "Ta78": [4.87, 8.99, 9.57], "Ta82": [5.98, 8.31, 1.75], "Ta83": [0.69, 6.78, -0.13], "Ta85": [1.88, 4.06, 2.22], "Ta86": [0.54, 0.81, 1.6], "Ta87": [5.77, 1.23, 0.19], "Ta88": [11.42, 4.13, 10.52], "Ta89": [8.91, 1.42, -0.29], "Ta90": [9.24, 9.93, 6.12], "Ta94": [10.48, 9.52, 9.39], "Ta96": [3.47, 2.71, 8.94], "Ta98": [3.19, 5.93, 9.13], "Ta103": [2.21, 10.63, 10.01], "H105": [3.07, 9.14, 8.88]}}]}